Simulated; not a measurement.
{"formula": "AlN", "space_group": "Fm-3m", "property": "point defect", "of": {"defect": "interstitial H"}, "method": {"name": "HSE06 supercell at one k-point, with the atoms held where r²SCAN left them after a search in PBEsol, and corrected for its size", "program": "VASP 6.6.1, with our DFT code for the band gap and the permittivities, and pydefect 0.10.1 for the correction", "known_error": "Hydrogen's levels were 0.09 eV from measured ones on average in eight semiconductors, though in wide gaps it came out deep where a shallow state is also seen."}, "notes": ["Charges from +1 to −1 were calculated, in a supercell of 78 atoms whose images lie 9.5 Å apart. There, at one mean-value k-point, away from Γ, VASP relaxed nine defect structures with PBEsol, and then, with r²SCAN, the best at each charge that the defect held. A relaxation stops, often at its first step in the second functional, once it is predicted to gain under 4 meV more in the first or 8 meV in the second, and that gain is counted. One that runs out of steps may have up to 50 meV left. The size correction (after Kumagai and Oba) uses a static permittivity of 17.9.", "Only the nearest neighbours are listed, so longer bonds may be left out.", "The remaining notes are on the crystal's structure and ground state.", "A real form can lie above another if it is made at high pressure or temperature. DFT can also misrank two forms, as r²SCAN puts rutile above anatase, and hcp Co above bcc.", "The gap in r²SCAN is typically 20 to 30% too narrow, by our tests."], "caution": "Some of these results are doubtful; see the notes after them.", "values": {"host_band_gap_eV": 6.06, "stable_charges": [1, -1], "transition_levels": [{"charges": "+1/-1", "above_valence_band_eV": 4.08, "below_conduction_band_eV": 1.97}]}, "structure": {"cell": {"a": 4.038}, "sites": [["Al", "4a", 0, 0, 0], ["N", "4b", 0.5, 0.5, 0.5]], "relaxed_in": "r²SCAN", "starting_structure": "a calculated one from the Materials Project"}, "ground_state": {"method": "r²SCAN", "program": "our DFT code", "energy_above_hull_meV_per_atom": 169, "magnetic_order": "none"}, "notes_on_the_results": {"notes": ["VASP then ran HSE06 on three of the defect's structures and on the perfect cell, with the atoms held. Those are the states that were stable in r²SCAN or might become so, and the hybrid hasn't tested any other charge. The valence-band top is the perfect cell's highest level, moved by r²SCAN's step from its k-point to the true top, and the gap of 6.1 eV is HSE06's by our DFT code.", "As the Fermi level rises through the gap, the defect's charge goes from +1 to −1. (+1/−1) lies 4.08 eV above the valence-band top and 1.97 eV below the conduction-band bottom. It takes more than one electron at once (negative U), and there the charge 0 lies 0.76 eV higher.", "Counting from the valence-band top, the study from r²SCAN's energies, in the same gap, has (+1/−1) at 4.12 eV.", "At a charge of +1, it has 1 N at 1.01 Å. At a charge of −1, it has 4 Al at 1.67 to 1.70 Å and 4 N at 1.94 Å.", "HSE06 often makes so wide a gap too narrow, by a few tenths of an eV or, in the widest, by over 2 eV, so levels may lie further from one edge or both than is given, and one just inside the true gap may be missed.", "The remaining notes are on the crystal's structure and ground state.", "The crystal lies 169 meV per atom above another structure of this formula, a measured one (COD 9008860) in space group P6_3mc."]}, "run_times": {"this_property": ["Our DFT code, r²SCAN single point (2 atoms, 8×8×8 k-mesh): 4 s on 4 vCPUs (Intel Xeon).", "Our DFT code, HSE06 single point with band energies (2 atoms, 7×7×7 k-mesh, bands at 1 k-point): 4 s on 16 vCPUs (AMD EPYC).", "Our DFT code, r²SCAN single point with band energies (2 atoms, 10×10×10 k-mesh, bands at 4 k-points): 2 s on 4 vCPUs (AMD EPYC).", "Our DFT code, r²SCAN DFPT Γ-point phonons, permittivity and Born charges with their ground state (2 atoms, 8×8×8 k-mesh, further k-points of its own for the field's response): 5 s on 4 vCPUs (AMD EPYC).", "pydefect, finite-size charge corrections, 11 runs: 2 s each on 4 vCPUs, summing to 22 s.", "Its runs, timed or not, include those on the perfect crystal, and the semilocal search for the defect's structures."]}}